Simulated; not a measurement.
{"formula": "YCo4B", "space_group": "P6/mmm", "property": "magnetic moments under pressure", "method": {"name": "r²SCAN, from cells of slightly less and more volume with the shape and atoms relaxed, at 0 K", "program": "dft", "known_error": "In our tests of r²SCAN on three strongly magnetic metals, the net moment's fall with pressure was within 12% of the measured one in two of them, but three times too small in YFe₂, and in 29 crystals whose d ln m/d ln V was 1 or more, another meta-GGA found no magnetic order in half, and typically differed by a factor of two in the rest."}, "notes": ["The remaining notes are on the crystal's structure and ground state.", "r²SCAN puts the magnetic metals Cr, Fe and Co too low in energy beside many of their compounds, so one that has been made can seem unstable, most of all where that element is among its competing phases.", "r²SCAN can give a metal moments that are too large, or that the real one lacks, and can choose the wrong order."], "caution": "Some of these results are doubtful; see the notes after them.", "values": {"log_moment_slope_with_log_volume": 1.33, "hydrostatic_bulk_modulus_GPa": 164}, "structure": {"cell": {"a": 5.023, "c": 6.759}, "sites": [["Y", "1a", 0, 0, 0], ["Y", "1b", 0, 0, 0.5], ["Co", "2c", "1/3", "2/3", 0], ["Co", "6i", 0.5, 0, 0.2859], ["B", "2d", "1/3", "2/3", 0.5]], "relaxed_in": "r²SCAN", "starting_structure": "a measured one from the Crystallography Open Database"}, "ground_state": {"method": "r²SCAN", "program": "dft", "energy_above_hull_meV_per_atom": 57, "magnetic_order": "ferromagnetic", "kind_of_order_is_decided_in_this_method": false}, "notes_on_the_results": {"notes": ["With 2% less and more volume (steps of 0.02 in ln V), and the shape and atoms relaxed, in the same magnetic order, the pressure changes by +3.43 and −3.12 GPa, which is a bulk modulus of 164 GPa. Each 1% of volume changes a by 0.37% and c by 0.26%.", "The integral of the spin density's size, which is 1.08 μB per atom, changes by −2.59% when squeezed and by +2.74% when stretched, so d ln m/d ln V is 1.33. The net moment changes by −0.100 and +0.105 μB per formula unit.", "Its elastic constants didn't settle whether the structure is mechanically stable, and these results are for it with its symmetry kept.", "The remaining notes are on the crystal's structure and ground state.", "The magnetic order is undecided, since no other order was obtained on this structure.", "A distortion to a lower symmetry strains the crystal by up to 1.4% and shifts atoms by up to 0.03 Å, which is averaged out in the structure that is given."]}, "run_times": {"this_property": ["r²SCAN relaxation in a fixed cell, 6 runs (12 atoms, 576 k-points, spin-polarised): from 30 s (2 steps) to 72 s (4 steps) on 16 vCPUs (AMD EPYC), summing to 4.5 min."]}}